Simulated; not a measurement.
{"formula": "Sr2CrRuO6", "space_group": "C2/m", "property": "a calculation that gave no result", "of": {"calculation": "magnetocrystalline anisotropy", "settings": {"functional": "r2SCAN", "self-consistent": false}}, "method": {"name": "magnetocrystalline anisotropy, for the crystal as relaxed in r²SCAN+U (U = 1 eV on Cr)", "program": "dft"}, "notes": ["The remaining notes are on the crystal's structure and ground state.", "r²SCAN+U can choose the wrong magnetic order, or give one to a crystal that really has none."], "caution": "The crystal's structure or ground state is in some doubt; see the notes after the results.", "structure": {"cell": {"a": 9.524, "b": 5.493, "c": 5.522, "beta": 125.43}, "sites": [["Sr", "4i", 0.2501, 0, 0.7492], ["Cr", "2a", 0, 0, 0], ["Ru", "2d", 0, 0.5, 0.5], ["O", "4i", 0.2508, 0, 0.2141], ["O", "8j", 0.0189, 0.2507, 0.2698]], "relaxed_in": "r²SCAN+U (U = 1 eV on Cr)", "starting_structure": "a calculated one from the Alexandria database"}, "ground_state": {"method": "r²SCAN+U", "program": "dft", "energy_above_hull_meV_per_atom": 0, "magnetic_order": "ferrimagnetic"}, "notes_on_the_results": {"notes": ["The anisotropy is not settled, since the spins' response to spin–orbit coupling comes out unstable. An unstable response may be the method's fault, or the calculated collinear order may be no minimum.", "The remaining notes are on the crystal's structure and ground state.", "The crystal's relaxation began in space group P2_1/c with 20 atoms in the primitive cell, and ended within 0.03 Å of the higher symmetry of space group C2/m.", "The crystal has moments on Ru, which has no U, and in our tests on such compounds the gap in r²SCAN+U was typically a third of HSE06's.", "The ground state leaves out spin–orbit coupling, which is strong on Ru, and can change or remove the moments, and with them the order and any gap."]}, "run_times": {"this_calculation": ["r²SCAN single point with force-theorem magnetic anisotropy, stopped by an error, 3 runs (20 atoms, 48 k-points, spin-polarised): 23 to 88 s each on 16 vCPUs, summing to 2.6 min."]}}